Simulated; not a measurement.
{"formula": "AgBiCr2O8", "space_group": "I-4", "property": "phonon spectrum", "method": {"name": "harmonic phonons by finite displacements in r²SCAN", "program": "Our DFT code for the forces and phonopy 4.13 for the dynamical matrices, with our own scripts for the force constants, their interpolation and the sums", "known_error": "In our tests of r²SCAN, 11 of 136 crystals with a measured structure had an imaginary mode, and in 7 crystals whose lowest mode was at 20i to 73i cm⁻¹, VASP's lay within 9 cm⁻¹ of it. Those tests had phonopy's usual interpolation, and not this one, which hasn't been tested against measurement. It's least sure for the softest sound waves, which it can make too stiff or too soft, above all in layers, chains or molecules."}, "notes": ["The force constants are from frozen waves at 4 distinct wavevectors, on a superlattice that is at least 10 Å across.", "The LO–TO splitting is from Born charges and ε∞ found by perturbation theory in our DFT code with r²SCAN.", "The optical frequencies at Γ are without the shift of the longitudinal modes.", "The zone's boundary is listed only where a wave doubles the cell.", "A negative frequency is an imaginary one.", "Wavevectors q are in the reciprocal axes of the conventional cell.", "The vibrations are calculated without spin–orbit coupling, which can shift them with such heavy atoms.", "The remaining notes are on the crystal's structure and ground state.", "The gap in r²SCAN is typically 20 to 30% too narrow, by our tests.", "With spin–orbit coupling a gap in r²SCAN is usually too narrow, so it needn't be nearer the real one than the gap without."], "caution": "Some of these results are doubtful; see the notes after them.", "values": {"has_imaginary_modes": true, "most_imaginary_frequency_cm-1": -23, "most_imaginary_at": "Γ", "highest_frequency_cm-1": 944, "optical_frequencies_at_gamma_cm-1": [-23, 42, 42, 89, 89, 98, 122, 122, 147, 147, 154, 194, 223, 223, 264, 321, 351, 352, 363, 363, 390, 408, 415, 415, 426, 805, 805, 819, 840, 840, 852, 868, 871], "highest_longitudinal_frequency_at_gamma_cm-1": 935, "frequencies_at_zone_boundary_cm-1": {"q = (0, 0, 1)": [29, 29, 61, 61, 94, 96, 96, 96, 107, 107, 139, 144, 144, 174, 216, 217, 219, 219, 344, 353, 353, 357, 373, 379, 410, 414, 425, 425, 807, 807, 838, 838, 846, 852, 886, 925], "q = (1/2, 0, 1/2)": [33, 51, 73, 77, 79, 95, 104, 113, 125, 136, 147, 160, 180, 186, 207, 214, 226, 254, 308, 337, 351, 363, 366, 378, 400, 409, 417, 432, 811, 819, 822, 847, 857, 859, 860, 944], "q = (1/2, 1/2, 0)": [37, 50, 69, 72, 76, 83, 98, 101, 128, 145, 152, 160, 173, 186, 192, 203, 209, 217, 325, 331, 349, 356, 382, 389, 394, 411, 425, 432, 823, 829, 838, 840, 851, 857, 869, 906]}, "dispersion_cm-1": {"(ζ, 0, 0)": {"ζ = 0": [-23, 0, 0, 0, 42, 76, 89, 98, 122, 122, 145, 147, 154, 184, 194, 223, 233, 264, 321, 351, 351, 363, 364, 390, 408, 415, 420, 426, 805, 818, 819, 840, 852, 868, 871, 935], "ζ = 1/12*": [-25, 13, 20, 28, 48, 77, 90, 98, 125, 126, 143, 147, 153, 184, 195, 222, 235, 262, 319, 349, 350, 364, 366, 390, 403, 416, 422, 425, 805, 819, 821, 839, 853, 868, 870, 936], "ζ = 1/2*": [39, 51, 73, 80, 83, 97, 100, 113, 121, 135, 148, 164, 180, 187, 197, 221, 226, 253, 313, 334, 348, 363, 366, 382, 398, 407, 417, 432, 809, 818, 831, 848, 855, 855, 861, 943], "ζ = 1": [29, 29, 61, 61, 94, 96, 96, 96, 107, 107, 139, 144, 144, 174, 216, 217, 219, 219, 344, 353, 353, 357, 373, 379, 410, 414, 425, 425, 807, 807, 838, 838, 846, 852, 886, 925]}, "(ζ, ζ, 0)": {"ζ = 0": [-23, 0, 0, 0, 42, 76, 89, 98, 122, 122, 145, 147, 154, 184, 194, 223, 233, 264, 321, 351, 351, 363, 364, 390, 408, 415, 420, 426, 805, 818, 819, 840, 852, 868, 871, 935], "ζ = 1/24*": [-24, 8, 12, 22, 44, 76, 89, 98, 123, 125, 145, 146, 153, 184, 195, 223, 234, 263, 320, 350, 351, 363, 366, 390, 405, 415, 421, 426, 806, 816, 821, 840, 853, 868, 871, 935], "ζ = 1/4*": [26, 49, 64, 71, 79, 86, 96, 106, 125, 141, 146, 152, 160, 190, 203, 214, 234, 244, 306, 337, 351, 360, 370, 386, 396, 412, 417, 435, 814, 827, 831, 838, 854, 856, 869, 930], "ζ = 1/2": [37, 50, 69, 72, 76, 83, 98, 101, 128, 145, 152, 160, 173, 186, 192, 203, 209, 217, 325, 331, 349, 356, 382, 389, 394, 411, 425, 432, 823, 829, 838, 840, 851, 857, 869, 906]}, "(0, 0, ζ)": {"ζ = 0": [0, 0, 0, 42, 42, 89, 89, 92, 122, 122, 147, 147, 149, 167, 194, 223, 223, 264, 325, 351, 352, 363, 363, 392, 408, 415, 415, 427, 805, 805, 840, 840, 852, 868, 870, 916], "ζ = 1/2*": [23, 23, 51, 51, 62, 89, 89, 96, 122, 122, 140, 140, 144, 171, 199, 222, 222, 246, 331, 357, 357, 361, 363, 380, 410, 420, 420, 422, 806, 806, 839, 839, 850, 855, 882, 920], "ζ = 1": [29, 29, 61, 61, 94, 96, 96, 96, 107, 107, 139, 144, 144, 174, 216, 217, 219, 219, 344, 353, 353, 357, 373, 379, 410, 414, 425, 425, 807, 807, 838, 838, 846, 852, 886, 925]}}, "density_of_states": {"bin_width_cm-1": 50, "percent_of_modes": [4, 15, 12, 9, 10, 0, 6, 12, 9, 0, 0, 0, 0, 0, 0, 0, 11, 8, 3], "percent_imaginary": 0.1}, "mean_frequency_cm-1": null, "zero_point_energy_meV_per_atom": null, "vibrational_entropy_J_per_K_mol_atoms": null, "isochoric_heat_capacity_J_per_K_mol_atoms": null}, "structure": {"cell": {"a": 5.069, "c": 11.626}, "sites": [["Ag", "2a", 0, 0, 0], ["Bi", "2c", 0, 0.5, 0.25], ["Cr", "2b", 0, 0, 0.5], ["Cr", "2d", 0, 0.5, 0.75], ["O", "8g", 0.1232, 0.2398, 0.4201], ["O", "8g", 0.1295, 0.7435, 0.8259]], "relaxed_in": "r²SCAN", "starting_structure": "a measured one from the Crystallography Open Database"}, "ground_state": {"method": "r²SCAN", "program": "our DFT code", "energy_above_hull_meV_per_atom": 0, "magnetic_order": "none"}, "notes_on_the_results": {"notes": ["For the interpolation, each force constant, apart from the dipoles' part, which is summed by Ewald's method, is shared among its pair's periodic images, with weights that fall as the seventh power of their distance, and the shares are then adjusted to meet Born and Huang's conditions of rotational invariance and zero stress. That leaves the modes at the superlattice's own wavevectors as they were calculated.", "There are imaginary modes at 1 of the 4 wavevectors that were calculated. The lowest calculated mode is 23i cm⁻¹ at Γ. It has 52% of its kinetic energy on Bi, 29% on O and 19% on Cr, and moves the atoms mostly along c. So the crystal would probably distort at 0 K, unless zero-point motion prevents it. Heat can make such a structure stable, which harmonic phonons can't show.", "The sums over the modes don't count as values, since they need every mode to be real. With every imaginary mode taken as a real one of the same size, the sums over the zone give a mean frequency of 361 cm⁻¹, a zero-point energy of 67.1 meV per atom, and at 298 K an entropy of 24.1 and a heat capacity of 18.8 J/(K·mol of atoms). The lowest gap in the spectrum runs from 264 to 301 cm⁻¹.", "The dispersion's lines are in the reciprocal axes of the conventional cell, and run from Γ up to the wave that doubles the primitive cell. A point with * is interpolated, which is least sure for the lowest branches, and can make a real mode imaginary, or an imaginary one real. At ζ = 0 the longitudinal modes have their shift for that direction. A mode with * that lies below the lowest calculated one may be the interpolation's own error."]}, "run_times": {"this_property": ["Our DFT code, r²SCAN single point (12 atoms, 6×6×6 k-mesh): 25 s on 4 vCPUs (AMD EPYC).", "Our DFT code, r²SCAN single point, 84 runs: from 12 s (12 atoms, 6×6×6 k-mesh) to 61 s (24 atoms, 108 k-points) on 16 vCPUs (AMD EPYC), summing to 37 min.", "Our DFT code, r²SCAN DFPT permittivity and Born charges with their ground state (12 atoms, 128 k-points, further k-points of its own for the field's response): 10 s on 16 vCPUs (Intel Xeon).", "phonopy, phonon spectrum and thermal properties from given force constants (12 atoms): 5 s on 4 vCPUs (AMD EPYC).", "phonopy, phonon spectrum and thermal properties from given force constants (12 atoms): 45 s on 1 vCPU (Intel Xeon).", "phonopy, phonon density of states from given force constants (12 atoms): 19 s on 1 vCPU (Intel Xeon).", "phonopy, phonon dispersion from given force constants (12 atoms): 1 s on 1 vCPU (Intel Xeon).", "Together these used 10 vCPU-hours."]}}